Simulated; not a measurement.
{"series": "surface segregation, as the face changes (dopant: Si; its sublattice: cation sites; crystal: InP; cover: none)", "what_changes": "the face", "about": "These values are gathered from the members' own records, and the series may have further members that aren't given here. A pair of members is compared in the methods that have both. The methods disagree on it if two put it in opposite orders, each by more than any stated margin, and it's otherwise too close to tell if one is within that margin. Signs are counted likewise. A percentage is null where the mean size is within the margin. Agreement between methods doesn't show that they're right.", "quantities": [{"quantity": "the segregation energy from a deep layer to the lowest site in the outermost layer of the atoms that it replaces, with any cover left in place, in eV", "methods_and_checks": ["Plane-wave PAW DFT on slabs in the DFT code, with no zero-point terms. The structures were relaxed with r²SCAN+rVV10, and any other method is a single point on those. This sort of step missed our check against measurements. Against 6 measured segregation enthalpies on Si(001) and Ge(001), r²SCAN+rVV10 was off by 0.29 eV on average (53% of their mean size), and too low in 4. On the same structures the error was 0.30 eV (53%) in HSE06-D3(BJ), 0.26 eV (47%) in rev-vdW-DF2, 0.28 eV (51%) in RPBE. Of 9 differences over 0.3 eV between those cases, r²SCAN+rVV10 had the right sign in 8, and was off by 0.39 eV (72%) on average. The references are all one laboratory's, from growth that may not have reached equilibrium, and no compound was checked. RPBE has no dispersion term, so can put a state that dispersion binds, as it does a large adsorbed molecule, far too high. The methods' agreement is therefore also counted without it. "], "members": [{"member": "(001)-2×4 with mixed dimers", "note": "Its own record lists a doubt. Its deep reference's carrier lies at the surface, so the value depends on that depth.", "r²SCAN+rVV10": -0.02, "HSE06-D3(BJ)": -0.09, "rev-vdW-DF2": 0.28, "RPBE": 0.2}, {"member": "(110)", "note": "Its own record lists a doubt. On a finer k-mesh, r²SCAN+rVV10 gives -0.63 eV. The program warned of one of its states in HSE06-D3(BJ).", "r²SCAN+rVV10": -0.83, "HSE06-D3(BJ)": -0.94, "rev-vdW-DF2": -0.47, "RPBE": -0.58}, {"member": "(111)A-2×2", "note": "Its own record lists a doubt. On a finer k-mesh, r²SCAN+rVV10 gives -0.38 eV.", "r²SCAN+rVV10": -0.44, "HSE06-D3(BJ)": -0.51, "rev-vdW-DF2": -0.05, "RPBE": -0.22}], "agreement": {"margin": 0.03, "all methods but RPBE": {"on_each_member's_sign": {"agree": 2, "disagree": 1}, "on_each_pair's_order": {"agree": 3, "disagree": 0}}, "all methods": {"on_each_member's_sign": {"agree": 2, "disagree": 1}, "on_each_pair's_order": {"agree": 3, "disagree": 0}}, "HSE06-D3(BJ) against r²SCAN+rVV10": {"on_each_member's_sign": {"agree": 2, "disagree": 0, "too_close_to_tell": 1}, "on_each_pair's_order": {"agree": 3, "disagree": 0}, "mean_difference": -0.0833, "mean_absolute_difference_as_percent_of_the_mean_size": 19.4, "mean_absolute_difference_in_changes_between_members_as_percent_of_their_mean_size": 4.9}, "rev-vdW-DF2 against r²SCAN+rVV10": {"on_each_member's_sign": {"agree": 2, "disagree": 0, "too_close_to_tell": 1}, "on_each_pair's_order": {"agree": 3, "disagree": 0}, "mean_difference": 0.35, "mean_absolute_difference_as_percent_of_the_mean_size": 81.4, "mean_absolute_difference_in_changes_between_members_as_percent_of_their_mean_size": 11.1}, "RPBE against r²SCAN+rVV10": {"on_each_member's_sign": {"agree": 2, "disagree": 0, "too_close_to_tell": 1}, "on_each_pair's_order": {"agree": 3, "disagree": 0}, "mean_difference": 0.23, "mean_absolute_difference_as_percent_of_the_mean_size": 53.5, "mean_absolute_difference_in_changes_between_members_as_percent_of_their_mean_size": 3.7}}}, {"quantity": "the segregation energy from a deep layer to the lowest site in the second outermost layer of the atoms that it replaces, with any cover left in place, in eV", "methods_and_checks": ["Plane-wave PAW DFT on slabs in the DFT code, with no zero-point terms. The structures were relaxed with r²SCAN+rVV10, and any other method is a single point on those. This sort of step missed our check against measurements. Against 6 measured segregation enthalpies on Si(001) and Ge(001), r²SCAN+rVV10 was off by 0.29 eV on average (53% of their mean size), and too low in 4. On the same structures the error was 0.30 eV (53%) in HSE06-D3(BJ), 0.26 eV (47%) in rev-vdW-DF2, 0.28 eV (51%) in RPBE. Of 9 differences over 0.3 eV between those cases, r²SCAN+rVV10 had the right sign in 8, and was off by 0.39 eV (72%) on average. The references are all one laboratory's, from growth that may not have reached equilibrium, and no compound was checked. RPBE has no dispersion term, so can put a state that dispersion binds, as it does a large adsorbed molecule, far too high. The methods' agreement is therefore also counted without it. "], "members": [{"member": "(001)-2×4 with mixed dimers", "note": "Its own record lists a doubt. Its deep reference's carrier lies at the surface, so the value depends on that depth.", "r²SCAN+rVV10": -0.33, "HSE06-D3(BJ)": -0.36, "rev-vdW-DF2": -0.21, "RPBE": -0.26}, {"member": "(110)", "note": "Its own record lists a doubt. On a finer k-mesh, r²SCAN+rVV10 gives -0.5 eV. The program warned of one of its states in HSE06-D3(BJ).", "r²SCAN+rVV10": -0.7, "HSE06-D3(BJ)": -0.75, "rev-vdW-DF2": -0.48, "RPBE": -0.55}, {"member": "(111)A-2×2", "note": "Its own record lists a doubt. On a finer k-mesh, r²SCAN+rVV10 gives -0.29 eV.", "r²SCAN+rVV10": -0.35, "HSE06-D3(BJ)": -0.36, "rev-vdW-DF2": -0.1, "RPBE": -0.25}], "agreement": {"margin": 0.03, "all methods but RPBE": {"on_each_member's_sign": {"agree": 3, "disagree": 0}, "on_each_pair's_order": {"agree": 2, "disagree": 0, "too_close_to_tell": 1}}, "all methods": {"on_each_member's_sign": {"agree": 3, "disagree": 0}, "on_each_pair's_order": {"agree": 2, "disagree": 0, "too_close_to_tell": 1}}, "HSE06-D3(BJ) against r²SCAN+rVV10": {"on_each_member's_sign": {"agree": 3, "disagree": 0}, "on_each_pair's_order": {"agree": 2, "disagree": 0, "too_close_to_tell": 1}, "mean_difference": -0.03, "mean_absolute_difference_as_percent_of_the_mean_size": 6.5, "mean_absolute_difference_in_changes_between_members_as_percent_of_their_mean_size": 10.8}, "rev-vdW-DF2 against r²SCAN+rVV10": {"on_each_member's_sign": {"agree": 3, "disagree": 0}, "on_each_pair's_order": {"agree": 2, "disagree": 0, "too_close_to_tell": 1}, "mean_difference": 0.197, "mean_absolute_difference_as_percent_of_the_mean_size": 42.8, "mean_absolute_difference_in_changes_between_members_as_percent_of_their_mean_size": 35.1}, "RPBE against r²SCAN+rVV10": {"on_each_member's_sign": {"agree": 3, "disagree": 0}, "on_each_pair's_order": {"agree": 2, "disagree": 0, "too_close_to_tell": 1}, "mean_difference": 0.107, "mean_absolute_difference_as_percent_of_the_mean_size": 23.2, "mean_absolute_difference_in_changes_between_members_as_percent_of_their_mean_size": 21.6}}}]}